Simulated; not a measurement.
{"formula": "La3RuSb", "space_group": "Pnma", "property": "relaxed structure and formation energy", "method": {"name": "r²SCAN+rVV10", "program": "dft"}, "notes": ["A learned potential took the relaxation's first steps, and DFT finished it. No distortion of lower symmetry was looked for, except any that an order of spins or orbitals brings, so the crystal may be unstable against one.", "The values with spin–orbit coupling rest on a further run, with no atom moved. All the others leave it out.", "The hull is built from a list of measured and predicted phases of these elements, in the same method. Most of those were relaxed by a learned potential and then loosely by DFT, which in a few left the potential's cell as it was.", "In our tests the cohesive energies of 22 transition metals missed by 0.4 eV per atom on average, and a compound carries its elements' errors in proportion.", "The states at the Fermi level are averaged over about 0.1 eV.", "A label such as La1 counts that element's sites, in the structure's order.", "The formation energy is relative to double hcp La, hcp Ru and rhombohedral Sb.", "Our list of phases has no other structure of this formula, so none was compared."], "values": {"formation_energy_eV_per_atom": -0.818, "energy_above_hull_meV_per_atom": 0, "cohesive_energy_eV_per_atom": 5.25, "band_gap_eV": 0.0, "states_at_fermi_level_per_eV_per_atom": 0.62, "unenhanced_sommerfeld_coefficient_mJ_per_K2_per_mol_of_atoms": 1.47, "density_g_per_cm3": 7.09, "volume_Å3_per_atom": 29.95, "magnetic_order": "none", "formation_energy_with_spin_orbit_eV_per_atom": -0.816, "band_gap_with_spin_orbit_eV": 0.0, "states_at_fermi_level_with_spin_orbit_per_eV_per_atom": 0.62, "dimensions_of_bonding": 3, "is_polar": false, "nearest_neighbours_Å": {"La–Ru": 2.46, "La–Sb": 3.37}, "neighbours": {"La1": "3 Ru (2 at 2.90 and 1 at 2.93 Å), 2 Sb at 3.42 and 3.48 Å and 9 La at 3.66 to 4.05 Å", "La2": "2 Ru at 3.02 Å (100° apart), 5 La (2 at 3.40, 1 at 3.66 and 2 at 3.90 Å) and 3 Sb (1 at 3.40 and 2 at 3.52 Å)", "La3": "1 Ru at 2.46 Å, 4 Sb (2 at 3.37 and 2 at 3.43 Å) and 4 La (2 at 3.90 and 2 at 3.96 Å)", "Ru": "6 La (1 at 2.46 and 5 at 2.90 to 3.02 Å) [octahedron, uneven bonds, angles 76 to 106°]", "Sb": "9 La at 3.37 to 3.52 Å"}, "lowest_mixture_of_other_formulas": [{"formula": "La5RuSb2", "space_group": "Pnma", "share_of_atoms": 0.8, "formation_energy_eV_per_atom": -0.949, "structure_is_from": "Alexandria"}, {"formula": "La2Ru", "space_group": "Pnma", "share_of_atoms": 0.15, "formation_energy_eV_per_atom": -0.296, "structure_is_from": "OQMD"}, {"formula": "Ru", "share_of_atoms": 0.05}], "energy_above_that_mixture_meV_per_atom": -14}, "structure": {"cell": {"a": 8.419, "b": 4.629, "c": 15.37}, "sites": [["La", "4c", 0.0291, 0.25, 0.107], ["La", "4c", 0.1472, 0.25, 0.5063], ["La", "4c", 0.3015, 0.25, 0.7893], ["Ru", "4c", 0.1668, 0.25, 0.9316], ["Sb", "4c", 0.4156, 0.25, 0.1752]], "relaxed_in": "r²SCAN+rVV10", "before_relaxation": {"source": "a calculated one from the Alexandria database", "space_group": "Pnma", "cell": {"a": 8.525, "b": 4.609, "c": 15.467}, "sites": [["La", "4c", 0.0266, 0.25, 0.107], ["La", "4c", 0.1469, 0.25, 0.5067], ["La", "4c", 0.305, 0.25, 0.7886], ["Ru", "4c", 0.1705, 0.25, 0.9354], ["Sb", "4c", 0.4139, 0.25, 0.1756]]}}, "notes_on_the_results": {"notes": ["The relaxed crystal is itself among the listed phases, one from Alexandria.", "No lower state came from starting with parallel or opposed spins."], "on_the_method": {"known_error": "On compounds with a large volume per atom in our tests, it missed measured formation enthalpies by 0.06 eV per atom and volumes by 1.7% on average. Its competing phases and elements may have used any of our builds. Put on one zero, their energies agreed within 0.13 meV per atom in nine of ten, but about one magnetic run in fifty ended in another state."}}, "run_times": {"relaxation_and_ground_state": ["The learned potential PET-MAD, first guess at the structure, which DFT may not use (20 atoms): 17 s on 4 vCPUs (AMD EPYC).", "r²SCAN+rVV10 single point (20 atoms, 16 k-points, spin-polarised): 74 s on 4 vCPUs (Intel Xeon).", "r²SCAN+rVV10 single point, 10 runs (20 atoms): from 12 s (60 k-points, light settings) to 47 s (60 k-points, spin-polarised, light settings) on 16 vCPUs, summing to 4.0 min.", "r²SCAN+rVV10 relaxation (20 atoms, 64 k-points, 7 steps): 44 s on 16 vCPUs (AMD EPYC).", "r²SCAN+rVV10 single point with band energies (20 atoms, 80 k-points, bands at 98 k-points): 53 s on 16 vCPUs (AMD EPYC).", "r²SCAN+rVV10 single point with density of states (20 atoms, 32 k-points, 256-point k-mesh for the density of states): 33 s on 16 vCPUs (AMD EPYC).", "r²SCAN+rVV10+SOC single point with density of states (20 atoms, 32 k-points, 256-point k-mesh for the density of states): 96 s on 16 vCPUs (AMD EPYC).", "Together these used 2.2 vCPU-hours."]}}